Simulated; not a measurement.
{"formula": "MgCuP", "space_group": "Pnma", "property": "self-trapping of a carrier as a small polaron", "of": {"carrier": "hole"}, "method": {"name": "r²SCAN supercell at one k-point, searched from several distortions in PBEsol, with the carrier's self-interaction avoided by taking its energy from an orbital of the distorted, neutral cell and its forces from a run with a twentieth of it", "program": "VASP 6.6.1, with our DFT code for the permittivities", "known_error": "In 34 cases in oxides and halides, of which only three were free holes, it agreed with measurement on whether a carrier traps itself."}, "notes": ["The supercell has 48 atoms, and its images lie 9.6 Å apart. In that cell, at one mean-value k-point, away from Γ, VASP relaxed three starting distortions with PBEsol, in which none bound the hole, and then the likeliest of them with r²SCAN. In r²SCAN, at that k-point, the undistorted cell's highest filled orbital is 51% on Cu and 46% on P, counting only what lies within spheres about the atoms.", "A starting distortion around a single atom was calculated for Cu and P, and for no other element."], "caution": "The crystal's structure or ground state is in some doubt; see the notes after the results.", "values": {"trapping_energy_eV": 0.0}, "structure": {"cell": {"a": 6.494, "b": 3.824, "c": 7.089}, "sites": [["Mg", "4c", 0.0311, 0.25, 0.1802], ["Cu", "4c", 0.1253, 0.25, 0.5615], ["P", "4c", 0.2537, 0.25, 0.8785]], "relaxed_in": "r²SCAN", "starting_structure": "a calculated one from the Materials Project"}, "ground_state": {"method": "r²SCAN", "program": "our DFT code", "energy_above_hull_meV_per_atom": 0, "magnetic_order": "none"}, "notes_on_the_results": {"notes": ["No self-trapped hole was found. From the likeliest starting structure it spread too far to count as localised in both functionals, even when the forces that it exerts on the atoms were artificially increased. So the trapping energy is given as 0. A large polaron, wider than the cell, isn't ruled out.", "The remaining notes are on the crystal's structure and ground state.", "In r²SCAN, a gap as narrow as this crystal's is often half the real one, or less."]}, "run_times": {"this_property": ["Our DFT code, r²SCAN single point (12 atoms, 54 k-points): 8 s on 4 vCPUs (AMD EPYC).", "Our DFT code, r²SCAN DFPT Γ-point phonons, permittivity and Born charges with their ground state (12 atoms, 128 k-points, 432-point k-mesh for the density and further k-points of its own for the field's response): 1.9 min on 16 vCPUs (AMD EPYC)."]}}